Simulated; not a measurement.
{"film": "amorphous In–Ga–Zn oxide (In:Ga:Zn = 4:1:1)", "defect": "one added H", "method": "Plane-wave PAW DFT in VASP 6.6.1, with the potentials In_d, Ga_d_GW, Zn, O and H, at 450 eV, in a periodic amorphous cell of about 72 metal atoms, made self-consistent at the one k-point (¼, ¼, ¼). Each run begins with a rough one in PBEsol, which in a charged cell gives a BRMIX warning, as it starts from neutral atoms. Every run is a single point at a structure that r²SCAN relaxed in our DFT code, in a cell that a learned potential had quenched. A defect's structure is a minimum from a search about one site. It needn't be the lowest there, nor its charge the stable one. The cell has one defect for about 100 O, and a uniform background cancels any charge. Its O are matched to the perfect film's by the least movement, which also names any vacant site, and a distance from the defect is from the nearest of that site and its H. r²SCAN and LAK are meta-GGAs, and HSE06 is a screened hybrid. A shift is a core electron's binding energy, as XPS sees it, less its element's mean in the perfect cell. An initial-state shift has no hole, and is that of the depth of r²SCAN's 1s level, for the metals too. A shift with the hole comes from the cost in total energy of taking an electron from one atom's O 1s, In 3d, Ga 2p or Zn 2p shell and out of the cell, while the valence electrons relax, without spin, and the atoms and the other core electrons are held. That cost less the 1s level's depth is set against its mean over eight O, or two atoms of that metal, drawn at random from the perfect cell, and the difference is added to the initial-state shift. A defect's cell is aligned with the perfect one on the levels of the half of the atoms that lie furthest from the defect. The atoms described are any hydroxyl's O, the nearest metal to any H on metal and, where electrons are trapped, the nearby metal or pair of metals whose spheres gain most s electrons in r²SCAN. Beside an H, those must also match the metals that hold the electrons in our DFT code. If that leaves no O or no metal, the most changed one is added, which is that within 4 Å whose 1s level the defect moves most, up or down. In, Ga and Zn count as bonded to O within 2.65, 2.35 and 2.5 Å, and to H within 2.45, 2.2 and 2.25, and H to O within 1.3.", "film's_making": "The film is modelled by 7 cubic, periodic and stoichiometric cells of 174 atoms, with no surface and no hydrogen of their own. A learned potential cooled each from a melt, at 10 K/ps from 1,900 to 700 K, at no pressure. 1 more of this film's cells was dropped for beginning to crystallise. r²SCAN relaxed the cells to zero pressure, though a cube keeps a shear stress of about 1 GPa, and aged them: it put a vacancy (neutral, and +2) or a proton at each O, or a hydride beside each metal atom, relaxed, undid that and relaxed again, and kept any form that was over 0.04 eV lower with no O–O or metal–metal bond. A wider search can still find lower ones. A sputtered or ALD film isn't made so, and its structure may differ.", "known_errors": "An initial-state shift can have the wrong sign beside a defect: in our first 450 or so defects, r²SCAN's hole added 0.4 to 1.0 eV at a hydroxyl, and took 0.3 to 1.0 eV from a metal with trapped electrons, 0.2 ± 0.1 from a hydride's metal and 0.1 ± 0.2 from an O beside a vacancy. Beside a charged defect that was alone, with no free carriers, the shifts would be roughly 0.2 eV higher for each positive charge and lower for each negative one, which can be 100% of them, and that isn't added. The few drawn atoms leave the zero of the shifts with a hole unsure by about 0.04 eV, or 8% of a shift of 0.5 eV. In five defects' cells, a cutoff of 600 eV or four k-points moved r²SCAN's shifts by at most 0.01 eV, or 2% of their mean size. Between gases, such shifts were within about 5% of those of PySCF with all electrons, though each metal had only two or three gases. No larger cell was tried, and no second code has repeated a film.", "lab_check": "Against hydroxyls' measured O 1s shifts in eight crystalline hydroxides and oxyhydroxides, r²SCAN's were 14% (0.16 eV) off on average, mostly too small, which passes our bar of 25%. LAK's and HSE06's were 12% off. In amorphous InGaZnO₄, ZnGa₂O₄ and ZnAl₂O₄, seven separations of O 1s from a metal's line, less the same in that metal's own oxide, were 92% (0.23 eV) off in r²SCAN, which misses that bar, though the sources themselves scatter by 0.1 to 0.3 eV. The shifts of metal–metal bonds in GaSe and InSe had the right sign and were 33% too small, but are too few for a test. No shift at a vacancy or a hydride was checked.", "series": "XPS shifts: added H atoms in amorphous In–Ga–Zn oxide (In:Ga:Zn = 4:1:1)", "cell": {"name": "cell 1, site 126", "atoms_with_no_defect": "In48 Ga12 Zn12 O102", "side_Å": 13.16, "film's_density_g/cm³": 6.37}, "charge": "−1", "hydrogen_is": "a hydroxyl", "atoms_within_4_Å_of_the_defect_or_described_below,_by_their_numbers_in_this_cell,_xyz_in_Å": "H 174: 0.00 0.00 0.00; O 109: 0.72 0.27 0.58; O 77: -2.24 -0.25 -0.18; Ga 49: 2.46 0.33 -0.01; Zn 60: -1.52 -0.31 -2.19; In 27: 0.03 0.73 2.63; O 157: 0.05 -1.34 -2.44; O 126: -1.19 2.25 1.72; O 101: -1.02 -1.04 2.73; O 155: 0.42 -2.93 1.06; Zn 70: -2.68 1.64 -0.15; In 13: 0.28 -2.98 -1.01; O 135: 2.61 0.51 -1.81; O 73: 2.33 -2.37 -0.96; Zn 65: -0.37 3.46 0.37; O 79: 1.39 3.23 -0.27; In 31: -2.74 -1.41 1.74; O 173: 3.43 -0.81 1.09; In 29: 2.19 -2.26 1.94; In 36: 1.36 1.87 -3.09; O 127: -2.25 1.28 -2.88; O 141: 1.73 1.90 2.90; O 150: 1.53 -0.91 3.45; In 47: 2.40 -1.42 -2.82", "about_this_form": ["In r²SCAN this form's highest filled level lies over the conduction edge or within 0.3 eV of it, so in a larger cell the band may take its electrons.", "Its H is bonded as at charge +1, and metals nearby trap the two further electrons. Except in Ga-rich films with no In, such forms nearly always lie over their site's form at +1 in HSE06, even with the Fermi level at the conduction edge."], "atoms": [{"line": "O 1s of atom 109", "is": "a hydroxyl's O", "neighbours_(and_how_many_O_each_metal_has)": "Ga at 1.84 Å (4 O), In at 2.20 Å (6 O); H at 0.967 Å", "from_the_defect_Å": 0.97, "in_the_perfect_film": "Ga at 1.80 Å (4 O), Zn at 1.97 Å (4 O), In at 2.13 Å (6 O)", "moved_from_there_Å": 0.21, "initial-state_shift_in_r²SCAN_eV": 0.97, "of_which_the_change_from_the_perfect_film_eV": 1.23, "shift_with_the_hole_eV": {"r²SCAN": 1.99, "LAK": 2.18, "HSE06": 2.01}}, {"line": "In 3d of atom 36", "is": "a metal with a share of the trapped electrons", "neighbours": "O at 2.25, 2.25, 2.30 and 2.39 Å; nearest metal In at 3.01 Å", "from_the_defect_Å": 3.86, "in_the_perfect_film": "O at 2.09, 2.14, 2.16, 2.18 and 2.21 Å; nearest metal In at 3.30 Å", "moved_from_there_Å": 0.28, "s_electrons_gained_in_r²SCAN": 0.19, "initial-state_shift_in_r²SCAN_eV": 0.42, "of_which_the_change_from_the_perfect_film_eV": 0.17, "shift_with_the_hole_eV": {"r²SCAN": -0.37, "LAK": -0.34, "HSE06": -0.44}}], "other_atoms_within_4_Å": {"columns": "the atom (and its neighbours), its distance from the defect in Å, its initial-state shift in r²SCAN, and the change in that from the perfect film, in eV", "rows": ["O 77 (In2Zn2) 2.26 0.23 -0.10", "Ga 49 (4 O) 2.48 0.16 0.40", "Zn 60 (4 O) 2.68 0.19 0.36", "In 27 (6 O) 2.73 -0.37 0.03", "O 157 (In3Zn) 2.78 0.15 0.16", "O 126 (InGaZn2) 3.07 0.23 -0.06", "O 101 (In3) 3.09 -0.91 -0.05", "O 155 (In3) 3.14 -0.15 0.05", "Zn 70 (5 O) 3.15 0.27 -0.02", "In 13 (5 O) 3.16 -0.11 0.07", "O 135 (In3Ga) 3.22 0.09 0.06", "O 73 (In2Ga) 3.46 -0.46 0.15", "Zn 65 (4 O) 3.50 0.35 -0.07", "O 79 (InGaZn) 3.52 -0.15 -0.08", "In 31 (5 O) 3.54 -0.16 0.01", "O 173 (In2Ga) 3.69 -0.12 0.12", "In 29 (5 O) 3.70 0.03 0.06", "O 127 (In2Zn2, was In2Zn) 3.87 -0.33 -0.36", "O 141 (In3) 3.88 -0.39 0.00", "O 150 (In4) 3.88 -0.49 -0.03", "In 47 (6 O) 3.97 -0.04 0.10"]}, "initial-state_shifts_in_r²SCAN_of_the_cell's_101_O_other_than_a_hydroxyl's": {"mean_change_from_the_perfect_film_of_the_12_within_4_Å_eV": -0.01, "greatest_eV": {"here": 0.75, "at_the_same_sites_in_the_perfect_film": 0.9}, "number_over_+0.8_eV": {"here": 0, "at_the_same_sites_in_the_perfect_film": 1}}, "rough_addition_to_the_shifts_beside_the_defect_if_it_were_alone,_with_no_background_or_free_carriers,_as_a_point_charge_in_the_film's_calculated_static_permittivity_eV": -0.18, "mean_seconds_for_one_hole_on_16_vCPUs,_with_the_last_two_starting_from_r²SCAN's_orbitals": {"the start in PBEsol": 260, "r²SCAN": 385, "LAK": 540, "HSE06": 2524}, "run_times": ["r²SCAN ground state, with core levels and field gradients, in VASP, 2 runs (174 to 175 atoms): 475 to 825 s each on 16 vCPUs (AMD EPYC, Intel Xeon).", "single points with a core hole in r²SCAN, then LAK, then HSE06, in VASP, 2 runs (175 atoms): 3,356 to 4,066 s each on 16 vCPUs (AMD EPYC).", "LAK ground state, with core levels and field gradients, in VASP (175 atoms): 1,071 s on 16 vCPUs (Intel Xeon).", "HSE06 ground state, with core levels and field gradients, in VASP (175 atoms): 2,923 s on 16 vCPUs (AMD EPYC)."]}